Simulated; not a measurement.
{"formula": "GaUCl6", "space_group": "C2/m", "property": "magnetic ordering temperature, exchange couplings and magnons", "method": {"name": "r²SCAN+rVV10 fit to collinear orders' energies, with a classical Monte Carlo", "program": "The DFT code and UppASD 6.0.2", "known_error": "Our tests had too few crystals with such spins to give its error."}, "notes": ["These values belong to the calculated collinear order, which may well not be the real one, and another order would have others.", "The couplings are from the energies of collinear orders, with the relaxed crystal held. 16 runs were made, in cells of up to 32 atoms. The k-meshes have 16 to 32 points.", "The Curie–Weiss temperature is much rougher than an ordering temperature, and can have the wrong sign where couplings compete.", "With the same couplings, quantum spins S would have mean-field and Curie–Weiss temperatures (S + 1)/S times as large as these classical ones.", "The remaining notes are on the crystal's structure and ground state.", "A partly filled 5f shell has several states in r²SCAN, and a calculation can end in one that is up to 0.1 eV per atom above the lowest, with another gap and another ranking of the magnetic orders. In our tests against measurement, r²SCAN bound uranium's fluorides and chlorides too strongly, by 0.06 to 0.24 eV per atom, and most at its highest valences.", "The ground state's moments on uranium are the spins alone, without the orbital moments that spin–orbit coupling brings. The real moments on uranium, and their order, may be quite different, or they may vanish.", "r²SCAN puts the filled 5f levels of uranium too high and the empty ones too low, so the real gap may be much wider than r²SCAN's, as it was by 1.5 to 2 eV in our tests of three dioxides.", "With spin–orbit coupling a gap in r²SCAN+rVV10 is usually too narrow, so it needn't be nearer the real one than the gap without.", "r²SCAN+rVV10 can choose the wrong magnetic order, or give one to a crystal that really has none."], "caution": "Some of these results are doubtful; see the notes after them.", "structure": {"cell": {"a": 6.938, "b": 10.63, "c": 6.663, "beta": 104.55}, "sites": [["Ga", "2a", 0, 0, 0], ["U", "2d", 0, 0.5, 0.5], ["Cl", "4i", 0.2397, 0, 0.7054], ["Cl", "8j", 0.1996, 0.336, 0.7419]], "relaxed_in": "r²SCAN+rVV10", "starting_structure": "a calculated one from the Alexandria database"}, "values": {"neel_temperature_K": null}, "ground_state": {"method": "r²SCAN+rVV10", "program": "dft", "energy_above_hull_meV_per_atom": 160, "magnetic_order": "antiferromagnetic"}, "notes_on_the_results": {"notes": ["Because of the f moments of U, none of the figures below is given as a value.", "They are fitted to E = −Σ J e·e over pairs of unit vectors, so a positive J favours parallel spins. There are 5 couplings, out to 8.5 Å, which take in those of longer bonds. The fit misses the energies by 0.00 meV per spin, where those energies span 2.3 meV per spin. The spins are U 1.0 μB, by the orders' net moments. Spin–orbit coupling is left out, and the functional describes the f moments of U badly, so what follows may be far from the truth.", "The chief couplings in meV, each with the first atom's number of such neighbours and how their spins lie: U–U +0.01 (4 at 6.35 Å, half opposed), −0.17 (2 at 6.66 Å, parallel), −0.30 (2 at 6.94 Å, opposed), −0.87 (2 at 8.32 Å, opposed), −0.02 (4 at 8.55 Å, half opposed).", "All of one atom's couplings add up to: U +1.99 meV. In such a sum each counts as positive where it favours this order. In the model, parallel spins lie 2.3 meV per spin above this order, with the structure held.", "Cooled in UppASD, the model ends in a spiral or canted state, 0.01 meV per spin below this order. That gain is 0.9% of the cooled state's energy. In that state the U–U pairs at 6.66 Å that are parallel in this order have a mean cosine of +0.89, and the U–U pairs at 8.55 Å that are parallel in this order have a mean cosine of −0.30.", "In a classical Monte Carlo (UppASD) the cooled state orders at 2.6 K, against 7.7 K in mean field. That state isn't the collinear order that was calculated. In one direction the order has next to no stiffness, so the Monte Carlo's figure depends much on the shape of the sample that was simulated, and isn't given as a value. The Curie–Weiss temperature is −10 K for these classical spins."]}, "run_times": {"this_property": ["r²SCAN+rVV10 single point, 16 runs (spin-polarised): from 5 s (16 atoms, 24 k-points) to 21 s (32 atoms, 16 k-points) on 16 vCPUs, summing to 2.8 min.", "UppASD, classical Heisenberg Monte Carlo temperature scan with the model's ground state and spin waves (2 spins and 14 couplings per cell, supercells of some thousands of spins): 48 s on 16 vCPUs (Intel Xeon).", "Together these used 57 vCPU-minutes."]}}